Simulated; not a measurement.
{"formula": "WCo7", "space_group": "P-6m2", "property": "dilute substitutional solute", "of": {"solute": "Ir"}, "method": {"name": "r²SCAN supercell, relaxed in a fixed cell and corrected for its strain", "program": "dft", "known_error": "In pure non-magnetic metals, plain r²SCAN missed 22 measured heats of solution by 0.13 eV on average and up to 0.5, 32 changes of volume by 0.6 Å³ and up to 3.8, with transition metals' the worst, and 18 bindings with a vacancy by 0.07 eV and up to 0.2, and all three heats at saturation were 0.3 to 0.7 eV too high; no compound was checked; no magnet was checked in this functional."}, "notes": ["Those differ slightly, which adds to the error of any difference between the runs, and can by itself fail a check.", "One atom of Ir took the place of one of W or Co in a ferromagnetic supercell of 64 atoms that repeats every 9.5 Å, and the atoms were relaxed in the fixed cell. Each of four unlike sites was calculated.", "No site between the atoms was calculated. Each relaxation kept its starting symmetry, so a lower form with less would have been missed. Zero-point motion and the entropy of vibrations are left out.", "An element's sites are numbered in the order in which the structure lists them.", "The values leave out spin–orbit coupling.", "The remaining notes are on the crystal's structure and ground state.", "r²SCAN puts the magnetic metals Cr, Fe and Co too low in energy beside many of their compounds, so one that has been made can seem unstable, most of all where that element is among its competing phases.", "r²SCAN can give a metal moments that are too large, or that the real one lacks, and can choose the wrong order."], "structure": {"cell": {"a": 5.03, "c": 4.048}, "sites": [["W", "1a", 0, 0, 0], ["Co", "1d", "1/3", "2/3", 0.5], ["Co", "3j", 0.4991, 0.5009, 0], ["Co", "3k", 0.8277, 0.1723, 0.5]], "relaxed_in": "r²SCAN", "starting_structure": "an ordered model of a disordered alloy, made by putting other elements into a structure from the Materials Project or the Crystallography Open Database and relaxing it with the learned potential PET-OMat"}, "values": {"replaces": "W", "heat_of_solution_from_its_element_eV": -1.05, "chemical_potential_of_the_replaced_atom_for_that_heat_from_its_element_eV": 0.0, "heat_of_solution_at_saturation_eV": -0.45, "change_of_volume_Å3_per_solute_atom": 2.9, "solute_moment_μB": 0.7}, "ground_state": {"method": "r²SCAN", "program": "dft", "energy_above_hull_meV_per_atom": 161, "magnetic_order": "ferromagnetic"}, "notes_on_the_results": {"notes": ["Its heat of solution on W is −1.05 eV, counted from fcc Ir (space group Fm-3m), so dissolving it gives off heat. That is for the growth of the host that favours the solute most, with a chemical potential, counted from the element at 0 K, of 0.00 eV for W, in equilibrium with elemental Co. It would be −0.57 eV on Co3, −0.46 eV on Co2 and −0.23 eV on Co1, in the growth that favours each. At saturation the heat on W is −0.45 eV, with chemical potentials, counted from the elements at 0 K, of −0.60 eV for Ir and 0.00 eV for W, in equilibrium with elemental Co and solid WIr from the Materials Project. With little or no cost even then, it may dissolve far beyond the dilute limit, or form a compound that isn't listed. The host lies 161 meV per atom above its competing phases, which set the chemical potentials. Its own atoms' are on average that much higher, and one element's may be several times that, which would shift the heats.", "Relaxing moves the nearest atoms: 12 Co by 0.01 Å inwards on average. By the cell's stress and the host's bulk modulus, each atom of Ir would swell the crystal by 2.9 Å³, or 26% of a mean atom's volume. The Ir has a moment of 0.72 μB, along the host's. It changes the crystal's net moment by +6.31 μB."]}, "run_times": {"this_property": ["Choice of a supercell: 2 s on 16 vCPUs (AMD EPYC).", "r²SCAN single point, 3 runs (8 atoms, 1,728 k-points, spin-polarised): 71 s to 2.0 min each on 4 vCPUs (AMD EPYC), summing to 5.0 min.", "r²SCAN single point, 8 runs (64 atoms, spin-polarised): from 96 s (3×3×3 k-mesh) to 15 min (6×6×6 k-mesh) on 16 vCPUs (AMD EPYC), summing to 40 min.", "r²SCAN single point, 2 runs (64 atoms, 6×6×6 k-mesh, spin-polarised): 5.5 to 6.9 min each on 32 vCPUs (AMD EPYC).", "r²SCAN relaxation in a fixed cell, 8 runs (64 atoms, 3×3×3 k-mesh, spin-polarised): from 2.9 min to 6.6 min (both of those: 4 steps) on 16 vCPUs (AMD EPYC), summing to 30 min.", "r²SCAN single point, 2 runs (64 atoms, 3×3×3 k-mesh, spin-polarised): 6.1 to 10 min each on 16 vCPUs (AMD EPYC).", "Together these used 30 vCPU-hours.", "Its runs, timed or not, include those on the perfect crystal, but not any shared ones behind its elements' energies and its competing phases."]}}